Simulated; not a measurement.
{"formula": "CsHgSbCl6", "space_group": "P312", "property": "orbital make-up of the electronic states", "method": {"name": "r²SCAN+rVV10, with Löwdin's projections of the states", "program": "our DFT code", "known_error": "In our tests on 61 crystals, our DFT code and VASP agreed within 0.05 eV on a centre and 1 point on a share nine times in ten, but another choice of orbitals often changes a share by 10 to 60% of itself, and typically moves a centre by 0.1 eV, or by 0.3 for an early metal's d and 0.7 for a metal's p."}, "notes": ["Our DFT code projects the states on free atoms' orbitals, made orthogonal by Löwdin's method, and our own script averages over energy, so counts and shares are approximate.", "A shell's centre is the mean energy of the middle 80% of its filled states, over all its element's atoms, and its marks are the means around their 10% and 90% points. Its count includes its share of the bonds, so a formally empty shell has one too.", "Energies are from the valence-band top, and states are counted down to −17 eV. A shell may have gaps between its marks, so its centre is a mean and needn't be a level. Weight in a distant band can pull a mark far out, and the centre too.", "The shares of the highest filled and the lowest empty state are means over any states that are degenerate with them. Those within 0.3 eV can differ, since a flatter band nearby can outweigh that state.", "The empty d shell of Cs isn't projected on, so the other atoms' shares take in part of that weight.", "These states are calculated without spin–orbit coupling, which would split Cs 5p, Hg 5d and Sb 5p.", "The remaining notes are on the crystal's structure and ground state.", "The gap of a halide in r²SCAN+rVV10 is typically 25 to 35% too narrow, by our tests."], "caution": "Some of these results are doubtful; see the notes after them.", "values": {"filled_shells": {"Cs 5p": {"electrons_per_atom": 6.0, "centre_eV": -6.75, "lower_mark_eV": -6.8, "upper_mark_eV": -6.4}, "Hg 5d": {"electrons_per_atom": 10.0, "centre_eV": -5.65, "lower_mark_eV": -5.9, "upper_mark_eV": -3.8}, "Sb 5s": {"electrons_per_atom": 2.0, "centre_eV": -6.88, "lower_mark_eV": -11.6, "upper_mark_eV": 0.0}, "Sb 5p": {"electrons_per_atom": 1.9, "centre_eV": null, "lower_mark_eV": null, "upper_mark_eV": -3.4}, "Cl 3p": {"electrons_per_atom": 5.5, "centre_eV": -2.16, "lower_mark_eV": -4.3, "upper_mark_eV": -0.9}}, "shares_within_0.3_eV_of_the_valence_band_top_percent": {"Cl 3p": 74, "Sb 5s": 23, "Hg 5d": 1, "the rest": 2}, "shares_within_0.3_eV_of_the_conduction_band_bottom_percent": {"Cl 3p": 33, "the rest": 66}, "shares_of_the_highest_filled_state_percent": {"Cl 3p": 75, "Sb 5s": 23, "the rest": 2}, "shares_of_the_lowest_empty_state_percent": {"Cl 3p": 29, "Sb 5s": 1, "the rest": 70}}, "structure": {"cell": {"a": 6.931, "c": 7.56}, "sites": [["Cs", "1a", 0, 0, 0], ["Hg", "1d", "1/3", "2/3", 0.5], ["Sb", "1f", "2/3", "1/3", 0.5], ["Cl", "6l", 0.3765, 0.0013, 0.2951]], "relaxed_in": "r²SCAN+rVV10", "starting_structure": "a calculated one from the Alexandria database"}, "ground_state": {"method": "r²SCAN+rVV10", "program": "our DFT code", "energy_above_hull_meV_per_atom": 76, "magnetic_order": "none"}, "notes_on_the_results": {"notes": ["Part of Sb 5p lies far down, among the s bands, which pull its lower mark down to −14.6 eV, and can pull its centre too, which comes out at −5.10 eV, so neither is given as a value.", "The highest energy at which Cs 5p holds most of the states is −6.69 eV, and the next band begins 0.70 eV above that.", "The rest of the states lies in shells that aren't named, such as most elements' outer s, or in no orbital, as between the atoms. At the conduction-band bottom it is so large that the named shells are a poor description. Most metals' empty p shells aren't projected on, so their neighbours' counts and shares take in part of that weight."]}, "run_times": {"this_property": ["Our DFT code, r²SCAN+rVV10 single point with density of states (9 atoms, 4×4×4 k-mesh, 648-point k-mesh for the density of states): 20 s on 16 vCPUs (Intel Xeon)."]}}